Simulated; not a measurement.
{"formula": "AgSF", "space_group": "P-1", "property": "plasma frequency and Fermi velocity", "method": {"name": "r²SCAN", "program": "The DFT code and BoltzTraP2 26.3.1", "known_error": "In our tests on 28 metals, its plasma frequencies missed the measured ones by 13% in the median and were mostly too high, most of all in the magnets Fe and FeSn, at 1.7 and 2.6 times the measured."}, "notes": ["BoltzTraP2 interpolated the bands from 8104 irreducible k-points. The sums over the Fermi surface are at 300 K, without spin–orbit coupling. The plasma frequency is Drude's, unscreened. All electrons are taken to have one mean free path λ, which isn't calculated. Correlations that make electrons heavier are left out.", "The remaining notes are on the crystal's structure and ground state.", "r²SCAN puts Cu's and Ag's filled d levels too high, so such a compound's gap is typically 1 to 2 eV too narrow, and can close."], "caution": "Some of these results are doubtful; see the notes after them.", "structure": {"cell": {"a": 4.352, "b": 4.308, "c": 6.1, "alpha": 92.39, "beta": 94.55, "gamma": 115.51}, "sites": [["Ag", "2i", 0.1503, 0.3326, 0.2772], ["S", "2i", 0.2799, 0.8921, 0.0582], ["F", "2i", 0.2265, 0.3788, 0.6436]], "relaxed_in": "r²SCAN", "starting_structure": "a calculated one from the Alexandria database"}, "values": {"plasma_frequency_eV": 1.97, "rms_fermi_velocity_1e5_m_per_s": 4.36, "resistivity_times_mean_free_path_1e-16_ohm_m2": 59.5, "lowest_plasma_frequency_eV": 0.47, "highest_plasma_frequency_eV": 3.08, "resistivity_times_mean_free_path_along_best_axis_1e-16_ohm_m2": 26.7, "resistivity_times_mean_free_path_along_worst_axis_1e-16_ohm_m2": 746}, "ground_state": {"method": "r²SCAN", "program": "dft", "energy_above_hull_meV_per_atom": 76, "magnetic_order": "none"}, "notes_on_the_results": {"notes": ["The plasma frequency is 3.08 eV at 12° from the normal to the bc plane, 1.40 at 10° from b and 0.47 at 2° from the normal to the ab plane, with a root mean square of 1.97. On their own k-mesh, these sums have 0.13 states per eV and atom at the Fermi level.", "The resistivity times λ is 26.7 × 10⁻¹⁶ Ω m² at 13° from the normal to the bc plane, 85.7 at 11° from b and 746 at 2° from the normal to the ab plane, with a harmonic mean of 59.5.", "These figures aren't quite converged: between the two densest k-meshes that were used, the lowest, the middle and the highest plasma frequency differ by 0.01, 0.00 and 0.16 eV, and their root mean square by 4%."]}, "run_times": {"this_property": ["r²SCAN single point with band energies, 12 runs (6 atoms, 486 k-points): from 8 s (bands at 320 k-points) to 19 s (bands at 1,434 k-points) on 16 vCPUs (AMD EPYC), summing to 2.6 min.", "BoltzTraP2, band interpolation and Boltzmann transport, 3 runs (6 atoms, 2 bands): from 3 s (386 irreducible k-points) to 41 s (2,867 irreducible k-points) on 4 vCPUs (AMD EPYC), summing to 48 s.", "BoltzTraP2, band interpolation and Boltzmann transport (6 atoms, 2 bands, 8,104 irreducible k-points): 2.3 min on 32 vCPUs (Intel Xeon).", "Together these used 2.0 vCPU-hours."]}}